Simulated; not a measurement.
{"formula": "CdTcF6", "space_group": "R-3", "property": "band gap", "method": {"name": "HSE06, without phonons or spin–orbit coupling", "program": "dft", "known_error": "In our one test on a magnet of a 4d or 5d metal HSE06's gap was about 2 eV wider than the measured one, and in 44 magnetic insulators of 3d metals it missed by 0.7 eV on average."}, "notes": ["The least direct gap is taken within one spin.", "Excitations within a partly filled d shell can absorb light far below this gap.", "Coordinates of k are in the reciprocal axes of the conventional cell.", "The remaining notes are on the crystal's structure and ground state.", "r²SCAN can choose the wrong magnetic order, or give one to a crystal that really has none."], "caution": "The crystal's structure or ground state is in some doubt; see the notes after the results.", "structure": {"cell": {"a": 5.211, "c": 14.716}, "sites": [["Cd", "3a", 0, 0, 0], ["Tc", "3b", 0, 0, 0.5], ["F", "18f", 0.0077, 0.306, 0.5772]], "relaxed_in": "r²SCAN", "starting_structure": "a calculated one from the Alexandria database"}, "values": {"band_gap_eV": 4.19, "gap_type": "between opposite spins", "valence_top_at": "zone-boundary point k = (0, 0.5, 1)", "conduction_bottom_at": "zone-boundary point k = (0, 0.5, 1)", "least_direct_gap_eV": 4.99, "least_direct_gap_at": "zone-boundary point k = (0, 0.5, 1)"}, "ground_state": {"method": "r²SCAN", "program": "dft", "energy_above_hull_meV_per_atom": 0, "band_gap_eV": 2.58, "magnetic_order": "ferromagnetic", "kind_of_order_is_decided_in_this_method": false}, "notes_on_the_results": {"notes": ["The valence top is in the majority spin, and the conduction bottom in the other.", "The remaining notes are on the crystal's structure and ground state.", "The magnetic order is undecided, since the lowest states are too close to rank with confidence.", "The gap depends on the order: in r²SCAN and on the same k-points, another state, with opposed spins and no net moment, has a gap that is 0.12 eV wider."]}, "run_times": {"this_property": ["HSE06 single point (8 atoms, 4×4×4 k-mesh, spin-polarised): 12 s on 16 vCPUs (AMD EPYC)."]}}